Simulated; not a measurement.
{"title": "On chlorinated monoclinic HfO₂(-111), with 9.2 Cl per nm², one Hf atom takes 2 HCOO in exchange for the surface's halide", "sort": "ligand exchange", "process": "A model of a step in thermal atomic layer etching. Materials and reagents are varied systematically, so this pair needn't be a known or workable etch.", "surface": "chlorinated monoclinic HfO₂(-111), with 9.2 Cl per nm². The reacting atom is one of the top Hf atoms, chosen for its bonds to Cl. As prepared it has 4 O and 3 Cl as neighbours, of which no Cl is terminal. But the starting surface here is a rebuilt form that a search found, 0.76 eV below the prepared one in r²SCAN+rVV10, in which the Hf atom has already come out onto the surface, 3.2 Å from its site, and has 5 Cl and 1 O as neighbours. Some O and Cl have also changed sites.", "notation": "Each energy is that of its equation's right side less the left, so it's negative where energy is released. What isn't in square brackets is a gas.", "series": [{"series": "On chlorides, heavier halides and chlorinated surfaces, a metal atom takes 2 HCOO in exchange for the surface's halide", "what_changes": "the surface", "here": "chlorinated monoclinic HfO₂(-111), with 9.2 Cl per nm²"}, {"series": "On surfaces of HfO₂ that end in a halide, a metal atom takes 2 HCOO in exchange for the surface's halide", "what_changes": "the face or the site", "here": "chlorinated monoclinic HfO₂(-111), with 9.2 Cl per nm²"}, {"series": "On chlorinated monoclinic HfO₂(-111), with 9.2 Cl per nm², one Hf atom takes 2 of an anionic ligand in exchange for the surface's halide", "what_changes": "the ligand", "here": "HCOO"}, {"series": "On chlorinated monoclinic HfO₂(-111), with 9.2 Cl per nm², one Hf atom takes one HCOO after another", "what_changes": "their number", "here": 2}], "method": {"slab": "The slab was cut from the bulk crystal, with 3 trilayers, of which the lowest is held. Some of the top layer's O were each exchanged for two Cl, at places that were sought with the learned potential PET-MAD and ranked in r²SCAN+rVV10. Its back has the same ending, which is held too. For this record DFT relaxed all but the 42 held atoms of the slab's 120 (Hf₃₆O₆₀Cl₂₄), in a periodic cell of 11.87 by 12.09 Å at 114° (1.31 nm²) that is 30 Å high.", "dft": "Plane-wave PAW DFT in our DFT code, with a cutoff of 570 eV (around which the plane waves fade out), the Γ point alone, Gaussian smearing of 0.02 eV and a dipole correction. Each gas is one molecule in a box, at the same cutoff. Structures were converged on r²SCAN+rVV10's own forces, to 0.03 eV/Å unless a doubt says otherwise, by our optimiser, in which a learned potential only chooses the next point. Each energy is then a single point with a search for lower electronic states, magnetic ones included. The values in HSE06-D3(BJ), rev-vdW-DF2, RPBE and ωB97M-V are such single points on r²SCAN+rVV10's structures, and not those methods' own minima or saddles. RPBE has no dispersion term, so can put a state that dispersion binds, as it does a large adsorbed molecule, far too high.", "search": "Each changed surface was searched with the potential PET-MAD-S 1.6, learned from r²SCAN without spin, with D3(BJ) added, in 288 to 576 relaxations from random starts, short hot dynamics, ligands placed anew and hops of anions. Only forms in which every ligand is whole and bonded to the reacting atom, and no other metal atom has moved by over 1.6 Å, were counted. Those counts include a deeper search, from new starts and with more moves of anions, for the starting surface, the surface with 1 HCOO on its Hf atom and 1 Cl fewer, the surface with 2 HCOO on its Hf atom and 2 Cl fewer and the surface without its Hf atom and 4 Cl. The prepared surface stays the start unless DFT puts another form over 0.1 eV lower. The vacancy was also searched without the limit on moves, which gained 0.1 eV at most. More starts were then made from these states' forms and their relatives' (with other ligands, or more or fewer, on this slab or a like one), and most were first relaxed and ranked with a second learned potential. Such a start led DFT to the given form of [the starting surface], [the surface with 1 HCOO on its Hf atom and 1 Cl fewer] and [the surface with 2 HCOO on its Hf atom and 2 Cl fewer]. This record's counts and times leave out that ranking, and the starts that weren't kept. Molecules' shapes and spins were searched with the learned potential OrbMol-v2. DFT relaxed the lowest one or few of each, and its own lowest is given. A lower form may exist."}, "known_errors": ["This sort missed our check against the temperatures at which chlorosilanes and TiCl₄ begin to etch fluoride powders, which tests only an order. Over 17 cases, the energy of an atom's whole removal from one flat face in r²SCAN+rVV10 put 28 of 38 like pairs (74%) in the measured order, where the mark was 75% and chance gives 50%. Those cases rest on seven slabs, and no other ligand or sort of surface was tested.", "A search with twice the effort and another seed led DFT to a form of one of the changed surfaces over 0.1 eV lower in 11 of 46 repeated cases (by up to 1.33 eV). Those repeats were made without any deeper search. On halides, slabs with 1.5 to 2.1 times the atoms changed 12 cases' energies by 0.076 eV on average (2.1% of their mean size), and by at most 0.22. VASP, on the same structures and where it found the same total moments, changed 26 cases' energies by 0.035 eV on average (1.3% of their mean size), and by at most 0.18. A finer k-mesh changed 24 cases' energies by 0.007 eV on average (0.2% of their mean size), and by at most 0.08.", "With two or more ligands on the atom, one search alone can miss a far lower form. ", "Molecules and crystals passed our check of the changes between like cases, against measured or tabulated enthalpies, which include the vibrations that these energies lack. r²SCAN+rVV10's mean errors, with their shares of the enthalpies' mean size, were 0.17 eV (5%) for 19 sublimations of halides, 0.10 eV (9%) for 13 gaseous dimers and adducts, 0.31 eV (33%) for 9 gas reactions that each exchange two to four F for Cl (half of it from InF₃ alone) and 0.33 eV (35%) for 4 reactions that form gaseous acetylacetonates. In the first two groups its values mostly lie above the enthalpies. On r²SCAN+rVV10's structures the four shares were 4, 8, 50 and 52% in HSE06-D3(BJ); 11, 10, 39 and 46% in rev-vdW-DF2; 43, 42, 41 and 53% in RPBE; 4, 5, 35 and 24% in ωB97M-V.", "Energies are electronic ones, extrapolated to no smearing, with no zero-point, thermal or entropy terms and no spin–orbit coupling. They hold for this slab and coverage, and the slab's size wasn't varied for this case.", "These are differences between minima. No barrier was calculated, nor any decomposition of the ligands, and each gas is the one written molecule, though some would condense or form larger ones."], "doubts": ["Its Cl are crowded, as close as about 3 Å, so taking one off also releases strain."], "values": [{"quantity": "energy to take up the last ligand from its acid", "definition": "[the surface with 1 HCOO on its Hf atom and 1 Cl fewer] + HCOOH → [the surface with 2 HCOO on its Hf atom and 2 Cl fewer] + HCl", "eV": {"r²SCAN+rVV10": -0.67, "HSE06-D3(BJ)": -0.53, "rev-vdW-DF2": -0.57, "RPBE": -0.37, "ωB97M-V": -0.66}, "agreement": "The 4 methods with dispersion agree on the sign, and span 0.14 eV, or 21% of r²SCAN+rVV10's value. RPBE, without dispersion, has the same sign as r²SCAN+rVV10."}, {"quantity": "energy for the atom to leave with its ligands", "definition": "[the surface with 2 HCOO on its Hf atom and 2 Cl fewer] → [the surface without its Hf atom and 4 Cl] + HfCl₂(HCOO)₂", "eV": {"r²SCAN+rVV10": 3.59, "HSE06-D3(BJ)": 3.76, "rev-vdW-DF2": 3.07, "RPBE": 0.8, "ωB97M-V": 3.81}, "agreement": "The 4 methods with dispersion agree on the sign, and span 0.74 eV, or 21% of r²SCAN+rVV10's value. RPBE, without dispersion, has the same sign as r²SCAN+rVV10."}, {"quantity": "energy for the atom to leave as its plain halide", "definition": "[the starting surface] → [the surface without its Hf atom and 4 Cl] + HfCl₄", "eV": {"r²SCAN+rVV10": 2.27, "HSE06-D3(BJ)": 2.53, "rev-vdW-DF2": 1.85, "RPBE": 0.02, "ωB97M-V": 2.51}, "agreement": "The 4 methods with dispersion agree on the sign, and span 0.68 eV, or 30% of r²SCAN+rVV10's value."}, {"quantity": "energy of the whole removal from this site", "definition": "[the starting surface] + 2 HCOOH → [the surface without its Hf atom and 4 Cl] + HfCl₂(HCOO)₂ + 2 HCl", "eV": {"r²SCAN+rVV10": 2.26, "HSE06-D3(BJ)": 2.7, "rev-vdW-DF2": 1.96, "ωB97M-V": 2.43}}], "notes": ["With 1 HCOO, 1 of the surface's own O has changed site. That state's energy includes this, on which the methods can differ much.", "With 1 HCOO, the Hf atom has moved 3.9 Å from its place in the rebuilt surface.", "With 2 HCOO, 1 of the surface's own O has changed site. That state's energy includes this, on which the methods can differ much.", "With 2 HCOO, the Hf atom has moved 4.1 Å from its place in the rebuilt surface.", "Around the vacancy, 1 of the surface's own O has changed site. That state's energy includes this, on which the methods can differ much."], "states": {"about": "All of these are r²SCAN+rVV10's, unless a key names another method. An atom's number is its place in the cell, and a bonded neighbour is any atom within about 1.3 times the sum of the covalent radii. A slab's gap and edges are those of the whole thin slab at its k-points, surface states and underside included, so they aren't the material's own. Where a molecule has no bound empty level, its LUMO is a state of its box. The dipole is the whole cell's, and is positive where its positive end is on top. Numbers differ from state to state. Positions are those of the reacting atom, its ligands and their bonded neighbours, or of the atoms around a vacancy, with the vacuum along +z.", "each": [{"state": "the starting surface", "formula": "Hf₃₆O₆₀Cl₂₄", "other_starts_relaxed_by_dft_lie_higher_by_eV": [0.72, 0.72, 0.75, 0.76], "bonded_neighbours_Å": {"Hf107": "O104 2.06, Cl109 2.29, Cl110 2.34, Cl120 2.50, Cl114 2.52, Cl116 2.86"}, "bonds_that_tie_it_to_the_surface_Å": {"Hf107": [2.06, 2.5, 2.52, 2.86]}, "bader_charges_e": {"Hf107": 2.5}, "gap_eV": {"r²SCAN+rVV10": 3.55, "HSE06-D3(BJ)": 4.51}, "band_edges_from_the_vacuum_eV": {"r²SCAN+rVV10": {"highest_filled": -7.9, "lowest_empty": -4.36}, "HSE06-D3(BJ)": {"highest_filled": -8.5, "lowest_empty": -4.0}}, "dipole_e_Å": -0.1, "positions_Å": "O104 6.71 9.08 15.71; Hf107 6.29 8.54 17.65; Cl109 7.94 8.76 19.23; Cl110 4.61 7.65 19.00; Cl114 7.03 6.25 16.92; Cl116 3.93 8.69 16.04; Cl120 5.54 10.93 17.63"}, {"state": "the surface with 1 HCOO on its Hf atom and 1 Cl fewer", "formula": "Hf₃₆CHO₆₂Cl₂₃", "other_starts_relaxed_by_dft_lie_higher_by_eV": [0.66, 0.66, 0.68, 0.95, 0.97, 1.12], "bonded_neighbours_Å": {"Hf107": "O97 2.00, O120 2.33, Cl115 2.35, Cl117 2.35, Cl110 2.46, Cl113 2.84"}, "bonds_that_tie_it_to_the_surface_Å": {"Hf107": [2.0, 2.46, 2.84]}, "ligands'_bonds_to_metal_atoms_Å": ["HCOO: O120–Hf95 2.27, O120–Hf107 2.33, O122–Hf102 2.25"], "rise_from_its_starting_place_Å": -0.08, "bader_charges_e": {"Hf107": 2.53, "O120": -1.3, "O122": -1.25, "sum over the ligands": -0.73}, "gap_eV": {"r²SCAN+rVV10": 3.63, "HSE06-D3(BJ)": 4.61}, "dipole_e_Å": 0.24}, {"state": "the surface with 2 HCOO on its Hf atom and 2 Cl fewer", "formula": "Hf₃₆C₂H₂O₆₄Cl₂₂", "other_starts_relaxed_by_dft_lie_higher_by_eV": [0.4, 0.62, 0.67, 1.28, 1.56, 1.57, 1.57], "bonded_neighbours_Å": {"Hf107": "O97 2.03, O119 2.12, O123 2.30, Cl117 2.35, Cl115 2.39, Cl110 2.56"}, "bonds_that_tie_it_to_the_surface_Å": {"Hf107": [2.03, 2.56]}, "ligands'_bonds_to_metal_atoms_Å": ["HCOO: O119–Hf107 2.12, O121–Hf89 2.09", "HCOO: O123–Hf95 2.26, O123–Hf107 2.30, O125–Hf102 2.22"], "rise_from_its_starting_place_Å": 0.11, "bader_charges_e": {"Hf107": 2.59, "O119": -1.27, "O121": -1.3, "O123": -1.3, "O125": -1.26, "sum over the ligands": -1.44}, "gap_eV": {"r²SCAN+rVV10": 3.63, "HSE06-D3(BJ)": 4.62}, "band_edges_from_the_vacuum_eV": {"r²SCAN+rVV10": {"highest_filled": -7.45, "lowest_empty": -3.82}, "HSE06-D3(BJ)": {"highest_filled": -8.05, "lowest_empty": -3.44}}, "dipole_e_Å": 0.29, "positions_Å": "Hf89 7.83 5.37 14.58; Hf95 1.98 5.72 14.65; O97 3.73 5.12 15.74; Hf102 -1.08 6.90 14.90; Hf107 3.73 5.36 17.76; Cl110 4.96 3.14 17.48; Cl115 3.46 7.42 18.95; Cl117 2.38 4.13 19.24; O119 5.74 5.81 18.25; C120 6.84 5.86 17.65; O121 6.95 5.87 16.40; H122 7.75 5.92 18.27; O123 1.74 6.08 16.86; C124 0.70 6.51 17.52; O125 -0.38 6.80 17.01; H126 0.84 6.60 18.60"}, {"state": "HCOOH", "formula": "CH₂O₂", "bonded_neighbours_Å": {"H1": "O2 0.97"}, "bader_charges_e": {"H1": 0.59, "O4": -1.21}}, {"state": "HCl", "formula": "HCl", "bonded_neighbours_Å": {"H1": "Cl2 1.28"}, "bader_charges_e": {"H1": 0.29, "Cl2": -0.29}}, {"state": "the surface without its Hf atom and 4 Cl", "formula": "Hf₃₅O₆₀Cl₂₀", "other_starts_relaxed_by_dft_lie_higher_by_eV": [0.0, 0.34, 0.34, 0.5], "bonded_neighbours_Å": {"Cl115": "Hf94 2.48, Hf101 2.60", "O104": "Hf88 1.93, Hf101 1.98", "Hf101": "O104 1.98, O98 1.98, O77 2.00, O93 2.15, O87 2.29, Cl115 2.60", "Hf94": "O99 2.06, O85 2.11, O82 2.12, O93 2.16, O73 2.22, Cl115 2.48, Cl111 2.68", "Cl108": "Hf59 2.53, Hf89 2.55", "Cl109": "Hf95 2.54, Hf100 2.62", "Hf89": "O105 2.04, O80 2.05, O85 2.20, O83 2.25, O71 2.34, Cl114 2.38, Cl108 2.55", "Hf88": "O104 1.93, O84 2.08, O92 2.14, O79 2.20, O72 2.24, O87 2.26, Cl113 2.69"}, "gap_eV": {"r²SCAN+rVV10": 3.48, "HSE06-D3(BJ)": 4.45}, "dipole_e_Å": 0.34, "positions_Å": "Hf88 2.24 9.04 14.48; Hf89 7.80 5.41 14.71; Hf94 8.46 9.37 14.71; Hf101 5.12 10.62 14.81; O104 3.85 9.27 15.52; Cl108 5.81 6.82 13.96; Cl109 3.71 5.14 16.27; Cl115 6.57 9.03 16.29"}, {"state": "HfCl₂(HCOO)₂", "formula": "HfC₂H₂O₄Cl₂", "other_starts_relaxed_by_dft_lie_higher_by_eV": [0.15], "bonded_neighbours_Å": {"Hf1": "O4 2.12, O8 2.12, O10 2.25, O6 2.25, Cl2 2.32, Cl3 2.33, C9 2.53, C5 2.54"}, "bader_charges_e": {"Hf1": 2.6, "Cl2": -0.62, "Cl3": -0.62, "O4": -1.23, "O6": -1.24, "O8": -1.23, "O10": -1.24}, "homo_lumo_gap_eV": {"r²SCAN+rVV10": 5.18, "HSE06-D3(BJ)": 6.21}, "positions_Å": "Hf1 8.36 8.09 9.57; Cl2 6.38 9.08 10.25; Cl3 8.45 6.09 10.76; O4 9.90 9.14 10.59; C5 9.93 10.08 9.71; O6 9.15 10.02 8.73; H7 10.63 10.91 9.84; O8 7.78 7.53 7.60; C9 8.98 7.24 7.25; O10 9.91 7.37 8.09; H11 9.17 6.88 6.24"}, {"state": "HfCl₄", "formula": "HfCl₄", "bonded_neighbours_Å": {"Hf1": "Cl5 2.30, Cl4 2.30, Cl2 2.30, Cl3 2.30"}, "bader_charges_e": {"Hf1": 2.39, "Cl5": -0.6}}]}, "run_times": ["r²SCAN+rVV10 relaxation in our DFT code, with the learned potential PET-MAD choosing the steps, 32 runs (115 to 126 atoms): 49 to 178 s each on 16 vCPUs (AMD EPYC, AMD EPYC 9755, Intel Xeon, Intel Xeon Platinum 8488C).", "r²SCAN+rVV10 single point in our DFT code, with a search for lower electronic states, 32 runs (115 to 126 atoms): 109 to 428 s each on 16 vCPUs (AMD EPYC, AMD EPYC 9755, Intel Xeon).", "search for low forms with the learned potential PET-MAD and D3(BJ), 6 runs (115 to 126 atoms): 994 to 5,148 s each on 16 vCPUs (AMD EPYC, Intel Xeon).", "search for low forms with the learned potential PET-MAD and D3(BJ), 3 runs (115 to 120 atoms): 1,703 to 2,134 s each on 32 vCPUs (AMD EPYC, Intel Xeon).", "rev-vdW-DF2 single point in our DFT code, with a search for lower electronic states, 5 runs (115 to 126 atoms): 59 to 195 s each on 16 vCPUs (AMD EPYC, AMD EPYC 9755).", "RPBE single point in our DFT code, with a search for lower electronic states, 5 runs (115 to 126 atoms): 42 to 152 s each on 16 vCPUs (AMD EPYC, AMD EPYC 9755).", "HSE06-D3(BJ) single point in our DFT code, with a search for lower electronic states, 3 runs (120 to 126 atoms): 22 to 44 s each on one H100.", "ωB97M-V single point in our DFT code, with a search for lower electronic states, 3 runs (120 to 126 atoms): 77 to 85 s each on one H100.", "search for a molecule's low forms with the learned potential OrbMol-v2, 4 runs (2 to 11 atoms): 9 to 15 s each on 8 vCPUs (AMD EPYC, Intel Xeon).", "r²SCAN+rVV10 relaxation of a molecule in our DFT code, with the learned potential OrbMol-v2 choosing the steps, 5 runs (2 to 11 atoms): 13 to 56 s each on 16 vCPUs (AMD EPYC).", "r²SCAN+rVV10 single point of a molecule in our DFT code, with a search for lower electronic states, 4 runs (2 to 11 atoms): 37 to 195 s each on 8 vCPUs (AMD EPYC, Intel Xeon).", "rev-vdW-DF2 single point of a molecule in our DFT code, with a search for lower electronic states, 4 runs (2 to 11 atoms): 21 to 35 s each on 8 vCPUs (AMD EPYC).", "RPBE single point of a molecule in our DFT code, with a search for lower electronic states, 4 runs (2 to 11 atoms): 9 to 23 s each on 8 vCPUs (AMD EPYC).", "HSE06-D3(BJ) single point of a molecule in our DFT code, with a search for lower electronic states, 2 runs (2 to 5 atoms): 17 to 28 s each on 8 vCPUs (AMD EPYC).", "ωB97M-V single point of a molecule in our DFT code, with a search for lower electronic states, 2 runs (2 to 5 atoms): 60 to 72 s each on 8 vCPUs (AMD EPYC).", "HSE06-D3(BJ) single point in our DFT code, with a search for lower electronic states (115 atoms): 23 s on one H200.", "ωB97M-V single point in our DFT code, with a search for lower electronic states (115 atoms): 60 s on one H200.", "r²SCAN+rVV10 single point of a molecule in our DFT code, with a search for lower electronic states (11 atoms): 69 s on 16 vCPUs (Intel Xeon).", "HSE06-D3(BJ) single point of a molecule in our DFT code, with a search for lower electronic states (11 atoms): 9 s on one H200.", "ωB97M-V single point of a molecule in our DFT code, with a search for lower electronic states, 2 runs (5 to 11 atoms): 16 to 20 s each on one H200.", "HSE06-D3(BJ) single point of a molecule in our DFT code, with a search for lower electronic states (5 atoms): 12 s on one H100.", "HSE06-D3(BJ) single point in our DFT code, with a search for lower electronic states (115 atoms): 547 s on 16 vCPUs (AMD EPYC).", "ωB97M-V single point in our DFT code, with a search for lower electronic states (115 atoms): 2,744 s on 16 vCPUs (AMD EPYC)."]}